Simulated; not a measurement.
{"formula": "Mg6Ag5Ga", "space_group": "Cmmm", "property": "Bader charges", "method": {"name": "r²SCAN, with Bader's analysis of the density", "program": "our DFT code", "known_error": "In our tests on over 100 crystals, our DFT code's and VASP's mean charges of an element differed by 0.01 e in the median, and by about 0.3 e at most, in perchlorates, where our DFT code's match a calculation with all the electrons."}, "notes": ["Sites are numbered by element in the order of the structure's list, and are given only where an element's atoms differ by 0.05 e or more.", "A Bader charge is not an oxidation state: in a salt it's usually smaller, and in an alloy it also counts how the atoms share the space.", "Our own script averages the atoms' charges, and gives any maximum of the density on a bond between two like atoms of a non-metal or metalloid to those atoms.", "Electrons between the atoms, as in an electride, count as an atom's unless the density has a maximum there."], "structure": {"cell": {"a": 4.667, "b": 14.031, "c": 6.629}, "sites": [["Mg", "4k", 0, 0, 0.2502], ["Mg", "8n", 0, 0.3327, 0.2485], ["Ag", "2b", 0.5, 0, 0], ["Ag", "4i", 0, 0.1648, 0], ["Ag", "4j", 0, 0.1686, 0.5], ["Ga", "2c", 0.5, 0, 0.5]], "relaxed_in": "r²SCAN", "starting_structure": "a calculated one from the Alexandria database"}, "values": {"mean_charges_e": {"Mg": 1.55, "Ag": -1.56, "Ga": -1.54}, "charges_of_unlike_sites_e": {"Ag1": -1.5, "Ag2": -1.6, "Ag3": -1.55}, "mean_basin_volumes_Å3": {"Mg": 6.3, "Ag": 29.8, "Ga": 30.1}}, "ground_state": {"method": "r²SCAN", "program": "our DFT code", "energy_above_hull_meV_per_atom": 7, "magnetic_order": "none"}, "run_times": {"this_property": ["Our DFT code, r²SCAN single point with Bader charges (12 atoms, 432 k-points): 13 s on 16 vCPUs (AMD EPYC)."]}}